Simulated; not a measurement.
{"series": "Wet etching of SiH(GeH₃)F–H, with 3 further water molecules", "what_changes": "the etchant", "about": "These values are gathered from the members' own records, and the series may have further members that aren't given here. A pair of members is compared in the methods that have both. The methods disagree on it if two put it in opposite orders, each by more than any stated margin, and it's otherwise too close to tell if one is within that margin. Signs are counted likewise. A percentage is null where the mean size is within the margin. Agreement between methods doesn't show that they're right.", "quantities": [{"quantity": "the free-energy barrier at 25 °C, in kJ/mol, as the largest rise from the separate reactants, their complex or an intermediate", "methods_and_checks": ["Each cluster is a free molecule, whose name gives the bond that breaks after a dash, or as atoms 1 and 2 of its SMILES, and one step's rate isn't a film's etch rate. The functionals' values are def2-TZVPD single points by PySCF 2.15.1, in SMD water unless another continuum is named, on B3LYP-D4's structures, which a learned potential proposed, and with B3LYP-D4's vibrations. Any CCSD(T) is Psi4 1.11's DLPNO, with MP2's correction to the basis limit and ωB97M-V's solvation. The separate reactants are the cluster alone, and the etchant with its waters, each at 1 mol/L but for water, which is pure. Every method's barrier is along the path whose top is the lowest found by ωB97M-V, though it may start from a minimum beside that path, and every method's highest free energy is on that same path, which needn't be the lowest by the other methods. These calculations missed their check against measurements. ωB97M-V's barriers are 13 kJ/mol (17%) off on average for molecules in water, and order 49 of 53 clearly different pairs rightly, but its differences are about as far off as the measured ones are large. Against films' etch rates it's 27 kJ/mol (30%) off for Si, Ge and their compounds, and 44 (54%) too low for metals' oxides. It orders only 24 of 35 clear pairs of films rightly, and wrongly makes nitride faster than silica in dilute HF, and Ge slower than Si in H₂O₂.", {"for": ["OH⁻"], "about": "Water's own path also runs in such a bath, so a barrier above water's doesn't mean that this etchant slows the step."}, {"for": ["H₂O₂, as an oxidant", "HO₂⁻, as an oxidant", "peracetic acid, as an oxidant"], "about": "In our oxidations by peroxides, ωB97M-V is on average 14 kJ/mol (about 12% of the barrier) above CCSD(T) at 100 highest saddles whose O–O is over 1.7 Å, by up to 49, but on average level with it at 292 shorter ones. So a barrier with a long O–O is probably too high, and its choice between two mechanisms with unlike O–O lengths is unreliable."}, {"for": ["H₂O₂, as an oxidant", "HO₂⁻, as an oxidant", "peracetic acid, as an oxidant"], "about": "The products' complex is the lowest oxidised form that was found, which may lie further steps beyond the last saddle."}], "members": [{"member": "water", "note": "Associative.", "ωB97M-V": 76.1, "PBE0-D3(BJ)": 64.2, "r²SCAN-D4": 53.0, "LC-ωPBE-D3(BJ)": 74.3, "CCSD(T)": 86.8, "ωB97M-V in C-PCM": 81.7}, {"member": "OH⁻", "note": "Associative. Its record lists a doubt.", "ωB97M-V": 44.6, "PBE0-D3(BJ)": 35.1, "r²SCAN-D4": 32.7, "LC-ωPBE-D3(BJ)": 44.7, "CCSD(T)": 48.1, "ωB97M-V in C-PCM": 50.3}, {"member": "HF", "note": "Associative.", "ωB97M-V": 63.3, "PBE0-D3(BJ)": 57.2, "r²SCAN-D4": 45.0, "LC-ωPBE-D3(BJ)": 65.8, "CCSD(T)": 71.6, "ωB97M-V in C-PCM": 71.5}, {"member": "F⁻", "note": "Associative.", "ωB97M-V": 95.5, "PBE0-D3(BJ)": 88.7, "r²SCAN-D4": 76.0, "LC-ωPBE-D3(BJ)": 100.3, "CCSD(T)": 103.2, "ωB97M-V in C-PCM": 97.5}, {"member": "HF₂⁻", "note": "Associative.", "ωB97M-V": 67.3, "PBE0-D3(BJ)": 64.5, "r²SCAN-D4": 49.2, "LC-ωPBE-D3(BJ)": 74.1, "CCSD(T)": 78.3, "ωB97M-V in C-PCM": 66.2}, {"member": "H₂O₂, as an oxidant", "note": "Oxidation in several steps.", "ωB97M-V": 104.2, "PBE0-D3(BJ)": 90.8, "r²SCAN-D4": 60.5, "LC-ωPBE-D3(BJ)": 123.2, "CCSD(T)": 108.2, "ωB97M-V in C-PCM": 105.7}, {"member": "HO₂⁻, as an oxidant", "note": "Oxidation in several steps.", "ωB97M-V": 74.9, "PBE0-D3(BJ)": 54.5, "r²SCAN-D4": 33.7, "LC-ωPBE-D3(BJ)": 92.0, "CCSD(T)": 53.5, "ωB97M-V in C-PCM": 78.2}, {"member": "peracetic acid, as an oxidant", "note": "Oxidation in several steps.", "ωB97M-V": 90.4, "PBE0-D3(BJ)": 73.9, "r²SCAN-D4": 43.0, "LC-ωPBE-D3(BJ)": 104.6, "ωB97M-V in C-PCM": 97.1}], "agreement": {"margin": 4.0, "all methods": {"on_each_member's_sign": {"agree": 8, "disagree": 0}, "on_each_pair's_order": {"agree": 17, "disagree": 8, "too_close_to_tell": 3}}, "PBE0-D3(BJ) against ωB97M-V": {"on_each_member's_sign": {"agree": 8, "disagree": 0}, "on_each_pair's_order": {"agree": 22, "disagree": 1, "too_close_to_tell": 5}, "mean_difference": -10.9, "mean_absolute_difference_as_percent_of_the_mean_size": 14.2, "mean_absolute_difference_in_changes_between_members_as_percent_of_their_mean_size": 30.4}, "r²SCAN-D4 against ωB97M-V": {"on_each_member's_sign": {"agree": 8, "disagree": 0}, "on_each_pair's_order": {"agree": 18, "disagree": 5, "too_close_to_tell": 5}, "mean_difference": -27.9, "mean_absolute_difference_as_percent_of_the_mean_size": 36.2, "mean_absolute_difference_in_changes_between_members_as_percent_of_their_mean_size": 69.2}, "LC-ωPBE-D3(BJ) against ωB97M-V": {"on_each_member's_sign": {"agree": 8, "disagree": 0}, "on_each_pair's_order": {"agree": 24, "disagree": 1, "too_close_to_tell": 3}, "mean_difference": 7.84, "mean_absolute_difference_as_percent_of_the_mean_size": 10.8, "mean_absolute_difference_in_changes_between_members_as_percent_of_their_mean_size": 41.3}, "ωB97M-V in C-PCM against ωB97M-V": {"on_each_member's_sign": {"agree": 8, "disagree": 0}, "on_each_pair's_order": {"agree": 25, "disagree": 0, "too_close_to_tell": 3}, "mean_difference": 3.99, "mean_absolute_difference_as_percent_of_the_mean_size": 5.5, "mean_absolute_difference_in_changes_between_members_as_percent_of_their_mean_size": 16.1}, "CCSD(T) against ωB97M-V": {"on_each_member's_sign": {"agree": 7, "disagree": 0}, "on_each_pair's_order": {"agree": 17, "disagree": 2, "too_close_to_tell": 2}, "mean_difference": 3.4, "mean_absolute_difference_as_percent_of_the_mean_size": 12.7, "mean_absolute_difference_in_changes_between_members_as_percent_of_their_mean_size": 46.0}}}, {"quantity": "the path's highest free energy above the separate reactants at 25 °C, in kJ/mol", "methods_and_checks": ["Each cluster is a free molecule, whose name gives the bond that breaks after a dash, or as atoms 1 and 2 of its SMILES, and one step's rate isn't a film's etch rate. The functionals' values are def2-TZVPD single points by PySCF 2.15.1, in SMD water unless another continuum is named, on B3LYP-D4's structures, which a learned potential proposed, and with B3LYP-D4's vibrations. Any CCSD(T) is Psi4 1.11's DLPNO, with MP2's correction to the basis limit and ωB97M-V's solvation. The separate reactants are the cluster alone, and the etchant with its waters, each at 1 mol/L but for water, which is pure. Every method's barrier is along the path whose top is the lowest found by ωB97M-V, though it may start from a minimum beside that path, and every method's highest free energy is on that same path, which needn't be the lowest by the other methods. These calculations missed their check against measurements. ωB97M-V's barriers are 13 kJ/mol (17%) off on average for molecules in water, and order 49 of 53 clearly different pairs rightly, but its differences are about as far off as the measured ones are large. Against films' etch rates it's 27 kJ/mol (30%) off for Si, Ge and their compounds, and 44 (54%) too low for metals' oxides. It orders only 24 of 35 clear pairs of films rightly, and wrongly makes nitride faster than silica in dilute HF, and Ge slower than Si in H₂O₂.", {"for": ["OH⁻"], "about": "Water's own path also runs in such a bath, so a barrier above water's doesn't mean that this etchant slows the step."}, {"for": ["H₂O₂, as an oxidant", "HO₂⁻, as an oxidant", "peracetic acid, as an oxidant"], "about": "In our oxidations by peroxides, ωB97M-V is on average 14 kJ/mol (about 12% of the barrier) above CCSD(T) at 100 highest saddles whose O–O is over 1.7 Å, by up to 49, but on average level with it at 292 shorter ones. So a barrier with a long O–O is probably too high, and its choice between two mechanisms with unlike O–O lengths is unreliable."}, {"for": ["H₂O₂, as an oxidant", "HO₂⁻, as an oxidant", "peracetic acid, as an oxidant"], "about": "The products' complex is the lowest oxidised form that was found, which may lie further steps beyond the last saddle."}], "members": [{"member": "water", "ωB97M-V": 76.1, "PBE0-D3(BJ)": 64.2, "r²SCAN-D4": 53.0, "LC-ωPBE-D3(BJ)": 74.3, "CCSD(T)": 86.8, "ωB97M-V in C-PCM": 81.7}, {"member": "OH⁻", "ωB97M-V": 33.5, "PBE0-D3(BJ)": 33.2, "r²SCAN-D4": 32.2, "LC-ωPBE-D3(BJ)": 35.1, "CCSD(T)": 34.4, "ωB97M-V in C-PCM": 43.8}, {"member": "HF", "ωB97M-V": 63.3, "PBE0-D3(BJ)": 57.2, "r²SCAN-D4": 45.0, "LC-ωPBE-D3(BJ)": 65.8, "CCSD(T)": 71.6, "ωB97M-V in C-PCM": 71.5}, {"member": "F⁻", "ωB97M-V": 94.8, "PBE0-D3(BJ)": 88.7, "r²SCAN-D4": 76.0, "LC-ωPBE-D3(BJ)": 100.3, "CCSD(T)": 103.2, "ωB97M-V in C-PCM": 92.6}, {"member": "HF₂⁻", "ωB97M-V": 67.3, "PBE0-D3(BJ)": 64.5, "r²SCAN-D4": 49.2, "LC-ωPBE-D3(BJ)": 74.1, "CCSD(T)": 78.3, "ωB97M-V in C-PCM": 66.2}, {"member": "H₂O₂, as an oxidant", "ωB97M-V": 104.2, "PBE0-D3(BJ)": 90.8, "r²SCAN-D4": 60.5, "LC-ωPBE-D3(BJ)": 123.2, "CCSD(T)": 108.2, "ωB97M-V in C-PCM": 105.7}, {"member": "HO₂⁻, as an oxidant", "ωB97M-V": 51.4, "PBE0-D3(BJ)": 35.3, "r²SCAN-D4": 33.7, "LC-ωPBE-D3(BJ)": 75.4, "CCSD(T)": 36.5, "ωB97M-V in C-PCM": 44.6}, {"member": "peracetic acid, as an oxidant", "ωB97M-V": 90.4, "PBE0-D3(BJ)": 73.9, "r²SCAN-D4": 43.0, "LC-ωPBE-D3(BJ)": 104.6, "ωB97M-V in C-PCM": 97.1}], "agreement": {"margin": 4.0, "all methods": {"on_each_member's_sign": {"agree": 8, "disagree": 0}, "on_each_pair's_order": {"agree": 17, "disagree": 6, "too_close_to_tell": 5}}, "PBE0-D3(BJ) against ωB97M-V": {"on_each_member's_sign": {"agree": 8, "disagree": 0}, "on_each_pair's_order": {"agree": 24, "disagree": 0, "too_close_to_tell": 4}, "mean_difference": -9.15, "mean_absolute_difference_as_percent_of_the_mean_size": 12.6, "mean_absolute_difference_in_changes_between_members_as_percent_of_their_mean_size": 25.9}, "r²SCAN-D4 against ωB97M-V": {"on_each_member's_sign": {"agree": 8, "disagree": 0}, "on_each_pair's_order": {"agree": 21, "disagree": 3, "too_close_to_tell": 4}, "mean_difference": -23.5, "mean_absolute_difference_as_percent_of_the_mean_size": 32.4, "mean_absolute_difference_in_changes_between_members_as_percent_of_their_mean_size": 58.4}, "LC-ωPBE-D3(BJ) against ωB97M-V": {"on_each_member's_sign": {"agree": 8, "disagree": 0}, "on_each_pair's_order": {"agree": 22, "disagree": 2, "too_close_to_tell": 4}, "mean_difference": 8.97, "mean_absolute_difference_as_percent_of_the_mean_size": 13.0, "mean_absolute_difference_in_changes_between_members_as_percent_of_their_mean_size": 37.9}, "ωB97M-V in C-PCM against ωB97M-V": {"on_each_member's_sign": {"agree": 8, "disagree": 0}, "on_each_pair's_order": {"agree": 25, "disagree": 1, "too_close_to_tell": 2}, "mean_difference": 2.78, "mean_absolute_difference_as_percent_of_the_mean_size": 7.3, "mean_absolute_difference_in_changes_between_members_as_percent_of_their_mean_size": 24.8}, "CCSD(T) against ωB97M-V": {"on_each_member's_sign": {"agree": 7, "disagree": 0}, "on_each_pair's_order": {"agree": 19, "disagree": 0, "too_close_to_tell": 2}, "mean_difference": 4.06, "mean_absolute_difference_as_percent_of_the_mean_size": 11.9, "mean_absolute_difference_in_changes_between_members_as_percent_of_their_mean_size": 32.6}}}, {"quantity": "the free energy of the whole reaction with the neutral reagent, between separate molecules with no explicit water at 25 °C, in kJ/mol", "methods_and_checks": ["Each cluster is a free molecule, whose name gives the bond that breaks after a dash, or as atoms 1 and 2 of its SMILES, and one step's rate isn't a film's etch rate. The functionals' values are def2-TZVPD single points by PySCF 2.15.1, in SMD water unless another continuum is named, on B3LYP-D4's structures, which a learned potential proposed, and with B3LYP-D4's vibrations. Any CCSD(T) is Psi4 1.11's DLPNO, with MP2's correction to the basis limit and ωB97M-V's solvation. The separate reactants are the cluster alone, and the etchant with its waters, each at 1 mol/L but for water, which is pure.", "Against eight measured equilibria, ωB97M-V's net reactions are 28 kJ/mol (109%) too favourable for the four in which HF replaces a borate's OH, and 6 (47%) off on average for the rest.", {"for": ["HF"], "about": "Against the NBS tables (Wagman et al., J. Phys. Chem. Ref. Data 11, Suppl. 2, 1982), ωB97M-V in SMD hydrates a lone HF 14 kJ/mol (43%) too weakly, and a water 4 kJ/mol (16%) too strongly, which by itself makes the side with HF too high."}], "members": [{"member": "water", "ωB97M-V": -82.2, "PBE0-D3(BJ)": -74.9, "r²SCAN-D4": -87.5, "LC-ωPBE-D3(BJ)": -78.0, "CCSD(T)": -80.8, "ωB97M-V in C-PCM": -89.7}, {"member": "HF", "ωB97M-V": -110.1, "PBE0-D3(BJ)": -100.7, "r²SCAN-D4": -116.4, "LC-ωPBE-D3(BJ)": -104.2, "CCSD(T)": -109.0, "ωB97M-V in C-PCM": -113.6}, {"member": "H₂O₂, as an oxidant", "ωB97M-V": -439.7, "PBE0-D3(BJ)": -433.1, "r²SCAN-D4": -436.7, "LC-ωPBE-D3(BJ)": -440.0, "CCSD(T)": -451.1, "ωB97M-V in C-PCM": -437.3}, {"member": "peracetic acid, as an oxidant", "ωB97M-V": -443.1, "PBE0-D3(BJ)": -434.1, "r²SCAN-D4": -430.6, "LC-ωPBE-D3(BJ)": -444.4, "CCSD(T)": -451.8, "ωB97M-V in C-PCM": -438.7}], "agreement": {"margin": 4.0, "all methods": {"on_each_member's_sign": {"agree": 4, "disagree": 0}, "on_each_pair's_order": {"agree": 5, "disagree": 1}}, "PBE0-D3(BJ) against ωB97M-V": {"on_each_member's_sign": {"agree": 4, "disagree": 0}, "on_each_pair's_order": {"agree": 5, "disagree": 0, "too_close_to_tell": 1}, "mean_difference": 8.07, "mean_absolute_difference_as_percent_of_the_mean_size": 3.0, "mean_absolute_difference_in_changes_between_members_as_percent_of_their_mean_size": 0.7}, "r²SCAN-D4 against ωB97M-V": {"on_each_member's_sign": {"agree": 4, "disagree": 0}, "on_each_pair's_order": {"agree": 5, "disagree": 0, "too_close_to_tell": 1}, "mean_difference": 0.975, "mean_absolute_difference_as_percent_of_the_mean_size": 2.5, "mean_absolute_difference_in_changes_between_members_as_percent_of_their_mean_size": 4.6}, "LC-ωPBE-D3(BJ) against ωB97M-V": {"on_each_member's_sign": {"agree": 4, "disagree": 0}, "on_each_pair's_order": {"agree": 5, "disagree": 0, "too_close_to_tell": 1}, "mean_difference": 2.13, "mean_absolute_difference_as_percent_of_the_mean_size": 1.1, "mean_absolute_difference_in_changes_between_members_as_percent_of_their_mean_size": 1.8}, "CCSD(T) against ωB97M-V": {"on_each_member's_sign": {"agree": 4, "disagree": 0}, "on_each_pair's_order": {"agree": 5, "disagree": 0, "too_close_to_tell": 1}, "mean_difference": -4.4, "mean_absolute_difference_as_percent_of_the_mean_size": 2.1, "mean_absolute_difference_in_changes_between_members_as_percent_of_their_mean_size": 3.4}, "ωB97M-V in C-PCM against ωB97M-V": {"on_each_member's_sign": {"agree": 4, "disagree": 0}, "on_each_pair's_order": {"agree": 5, "disagree": 0, "too_close_to_tell": 1}, "mean_difference": -1.05, "mean_absolute_difference_as_percent_of_the_mean_size": 1.7, "mean_absolute_difference_in_changes_between_members_as_percent_of_their_mean_size": 2.9}}}]}